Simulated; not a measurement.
{"formula": "CsCd2MnBr8", "space_group": "P-1", "property": "electric field gradients and quadrupole couplings", "method": {"name": "r²SCAN+U+rVV10 (U = 1.7 eV on Mn)", "program": "dft", "known_error": "In our tests on 74 crystals, none a known magnet or with a U, 83 quadrupole couplings lay typically 10% from the measured ones, but small ones can be far off, and in four salts with nearly degenerate d orbitals Fe's Mössbauer splittings were mostly 1.6 to 3 times too large."}, "notes": ["The gradients are for atoms at rest. Vzz is the tensor's principal value of largest size. A coupling is the size of eQVzz/h, for the isotope's tabulated quadrupole moment Q (Stone, IAEA, INDC(NDS)-0833, 2021). A site's number counts its element's sites in the structure's order.", "The gradients are those of the magnetic state, whose order, uneven filling of the orbitals or slight distortion can give a site a gradient or an asymmetry that the structure's symmetry forbids. Where it makes a site's atoms differ, the largest is given. An NQR line leaves out the hyperfine field of that order, which would split it.", "The remaining notes are on the crystal's structure and ground state.", "In our tests on five chlorides and bromides, the gap in r²SCAN with a U was up to 1.5 eV too narrow.", "r²SCAN+U+rVV10 can choose the wrong magnetic order, or give one to a crystal that really has none."], "caution": "Some of these results are doubtful; see the notes after them.", "structure": {"cell": {"a": 7.258, "b": 6.646, "c": 9.478, "alpha": 74.44, "beta": 82.74, "gamma": 60}, "sites": [["Cs", "1a", 0, 0, 0], ["Cd", "2i", 0.4571, 0.2903, 0.3368], ["Mn", "1b", 0, 0, 0.5], ["Br", "2i", 0.1707, 0.6731, 0.72], ["Br", "2i", 0.2285, 0.1937, 0.5651], ["Br", "2i", 0.2998, 0.7684, 0.344], ["Br", "2i", 0.344, 0.3163, 0.0855]], "relaxed_in": "r²SCAN+U+rVV10 (U = 1.7 eV on Mn)", "starting_structure": "a calculated one from the Alexandria database"}, "values": {"sites": {"Cs": {"Vzz_1e21_V_per_m2": 6.69, "asymmetry": 0.48, "isotope": "133Cs", "quadrupole_coupling_size_MHz": 0.555, "highest_NQR_line_MHz": 0.116}, "Cd": {"Vzz_1e21_V_per_m2": -5.81, "asymmetry": 0.46}, "Mn": {"Vzz_1e21_V_per_m2": -0.74, "asymmetry": 0.16, "isotope": "55Mn", "quadrupole_coupling_size_MHz": 5.89, "highest_NQR_line_MHz": 1.76}, "Br1": {"Vzz_1e21_V_per_m2": 28.4, "asymmetry": 0.88, "Vzz_axis": "towards a neighbouring Mn", "isotope": "79Br", "quadrupole_coupling_size_MHz": 212, "highest_NQR_line_MHz": 119}, "Br2": {"Vzz_1e21_V_per_m2": 12.3, "asymmetry": 0.41, "Vzz_axis": "at 20° to its shortest bond (to Cd)", "isotope": "79Br", "quadrupole_coupling_size_MHz": 91.7, "highest_NQR_line_MHz": 47.1}, "Br3": {"Vzz_1e21_V_per_m2": 29.5, "asymmetry": 0.38, "Vzz_axis": "towards a neighbouring Mn", "isotope": "79Br", "quadrupole_coupling_size_MHz": 220, "highest_NQR_line_MHz": 113}, "Br4": {"Vzz_1e21_V_per_m2": 29.6, "asymmetry": 0.11, "Vzz_axis": "towards a neighbouring Cd", "isotope": "79Br", "quadrupole_coupling_size_MHz": 221, "highest_NQR_line_MHz": 111}}}, "ground_state": {"method": "r²SCAN+U+rVV10", "program": "dft", "energy_above_hull_meV_per_atom": 93, "magnetic_order": "antiferromagnetic", "kind_of_order_is_decided_in_this_method": false}, "notes_on_the_results": {"notes": ["By Löwdin's projections, Br1's p orbital along the axis of Vzz holds 1.64 electrons, and the two across it 1.88 each on average; Br3's p orbital along the axis of Vzz holds 1.68 electrons, and the two across it 1.90 each on average; Br4's p orbital along the axis of Vzz holds 1.73 electrons, and the two across it 1.92 each on average. These counts move charge from anions to cations, so they compare only between sites with like neighbours, and to about 0.03 electron. In our tests such counts followed large changes of a gradient, but not always those of about 10%.", "Where the asymmetry is near 1, Vzz's sign and axis say little.", "The remaining notes are on the crystal's structure and ground state.", "The crystal's relaxation moved far from the starting structure.", "The magnetic order is undecided, since the lowest states are too close to rank with confidence.", "The electrons with a U may settle in several states, and this is the lowest that a search found in this cell."]}, "run_times": {"this_property": ["r²SCAN+U+rVV10 single point with electric field gradients (24 atoms, 60 k-points, spin-polarised): 73 s on 16 vCPUs (Intel Xeon).", "r²SCAN+U+rVV10 single point (24 atoms, 60 k-points, spin-polarised): 47 s on 16 vCPUs (AMD EPYC).", "Together these used 32 vCPU-minutes."]}}